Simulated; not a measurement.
{"formula": "CeMoO4Br", "space_group": "Pc", "property": "magnetic ordering temperature, exchange couplings and magnons", "method": {"name": "r²SCAN+U (U = 1 eV on Ce and 2.7 eV on Mo) fit to collinear orders' energies, with a classical Monte Carlo", "program": "The DFT code and UppASD 6.0.2", "known_error": "Our tests had too few crystals with such spins to give its error."}, "notes": ["These values belong to the calculated collinear order, which may well not be the real one, and another order would have others.", "The couplings are from the energies of collinear orders, with the relaxed crystal held. 24 runs were made, in cells of up to 56 atoms. The k-meshes have 12 to 24 points.", "The Curie–Weiss temperature is much rougher than an ordering temperature, and can have the wrong sign where couplings compete.", "With the same couplings, quantum spins S would have mean-field and Curie–Weiss temperatures (S + 1)/S times as large as these classical ones.", "With a U the couplings and magnons may still be too strong. Classical spins order too low, which can hide that in the temperature.", "An element's sites are numbered as they come in the structure.", "The remaining notes are on the crystal's structure and ground state.", "In our tests on UO₂, CeO₂ and CeF₃, the gap in r²SCAN+U was about 1 to 3 eV too narrow (against the measured gaps in Chen and Kaltsoyannis, J. Phys. Chem. C 126, 11426, 2022; Lukens et al., Chemical Science, 2023; and Itoh et al., Journal of Luminescence, 2009).", "r²SCAN+U can choose the wrong magnetic order, or give one to a crystal that really has none."], "caution": "The crystal's structure or ground state is in some doubt; see the notes after the results.", "structure": {"cell": {"a": 9.816, "b": 5.876, "c": 7.992, "beta": 90.03}, "sites": [["Ce", "2a", 0, 0.0495, 0], ["Ce", "2a", 0.4381, 0.4497, 0.2486], ["Mo", "2a", 0.5789, 0.0026, 0.0331], ["Mo", "2a", 0.8594, 0.494, 0.783], ["O", "2a", 0.4916, 0.2686, 0.522], ["O", "2a", 0.496, 0.2623, 0.9689], ["O", "2a", 0.5671, 0.063, 0.2499], ["O", "2a", 0.6843, 0.5072, 0.2435], ["O", "2a", 0.754, 0.0143, 0.4959], ["O", "2a", 0.8706, 0.4353, 0.0002], ["O", "2a", 0.943, 0.2317, 0.2725], ["O", "2a", 0.9464, 0.2377, 0.7199], ["Br", "2a", 0.1927, 0.4958, 0.9973], ["Br", "2a", 0.2455, 0.0024, 0.2478]], "relaxed_in": "r²SCAN+U (U = 1 eV on Ce and 2.7 eV on Mo)", "starting_structure": "a measured one from the Crystallography Open Database"}, "values": {"curie_temperature_K": null}, "ground_state": {"method": "r²SCAN+U", "program": "dft", "energy_above_hull_meV_per_atom": 0, "magnetic_order": "ferromagnetic", "kind_of_order_is_decided_in_this_method": false}, "notes_on_the_results": {"notes": ["Because of the f moments of Ce, none of the figures below is given as a value.", "They are fitted to E = −Σ J e·e over pairs of unit vectors, so a positive J favours parallel spins. There are 16 couplings, out to 7.9 Å, which take in those of longer bonds. Of the couplings, 2 are too small to tell from none, and taken as none. The fit has no separate term for 2 bonds within that reach. The fit misses the energies by 0.00 meV per spin, where those energies span 0.20 meV per spin. The spins are Ce1 1.0 and Ce2 1.0 μB, by the orders' net moments. Spin–orbit coupling is left out, and the functional describes the f moments of Ce badly, so what follows may be far from the truth.", "The chief couplings in meV, each with the first atom's number of such neighbours: Ce1–Ce1 +0.04 (2 at 4.04 Å), +0.01 (2 at 5.88 Å), +0.03 (2 at 6.63 Å); Ce2–Ce2 +0.03 (2 at 4.04 Å), +0.01 (2 at 5.88 Å), +0.03 (2 at 6.63 Å); Ce1–Ce2 +0.01 (1 at 5.29 Å), +0.03 (2 at 5.58 Å), +0.01 (1 at 5.90 Å), +0.01 (1 at 6.32 Å), 0.00 (2 at 6.56 Å), 0.00 (1 at 6.84 Å).", "All of one atom's couplings add up to: Ce1 +0.23, Ce2 +0.23 meV.", "In the model this order is stable against every small turn, so no spiral, canting or other order lies lower.", "In a classical Monte Carlo (UppASD) it orders at 0.65 K, against 0.90 K in mean field. The Curie–Weiss temperature is +0.90 K.", "Magnons, by UppASD's linear spin-wave theory without anisotropy: their band is 0.79 meV wide, and the stiffness D of ħω = Dq² is 1.7 meV Å², the geometric mean of three principal values that run from 0.84 to 2.6. That is an exchange stiffness A of 0.01 pJ/m.", "The remaining notes are on the crystal's structure and ground state.", "One compound that might be among its lowest competing phases, CeMo₁₆O₄₄ (space group R-3, with 61 atoms in its primitive cell), went uncalculated, so the energy above the hull may be too low.", "The magnetic order is undecided, since the lowest states are too close to rank with confidence."]}, "run_times": {"this_property": ["r²SCAN+U single point, 24 runs (spin-polarised): from 1.8 min (28 atoms, 24 k-points) to 8.0 min (56 atoms, 12 k-points) on 16 vCPUs, summing to 2.0 h.", "UppASD, classical Heisenberg Monte Carlo temperature scan with the model's ground state and spin waves (4 spins and 28 couplings per cell, supercells of some thousands of spins): 23 s on 16 vCPUs (AMD EPYC).", "Together these used 33 vCPU-hours."]}}